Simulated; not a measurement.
{"formula": "Y5P4Se", "space_group": "Immm", "property": "Bader charges", "method": {"name": "r²SCAN, with Bader's analysis of the density", "program": "our DFT code", "known_error": "In our tests on over 100 crystals, our DFT code's and VASP's mean charges of an element differed by 0.01 e in the median, and by about 0.3 e at most, in perchlorates, where our DFT code's match a calculation with all the electrons."}, "notes": ["A Bader charge is not an oxidation state: in a salt it's usually smaller, and in an alloy it also counts how the atoms share the space.", "Our own script averages the atoms' charges, and gives any maximum of the density on a bond between two like atoms of a non-metal or metalloid to those atoms.", "Electrons between the atoms, as in an electride, count as an atom's unless the density has a maximum there."], "structure": {"cell": {"a": 4.024, "b": 5.688, "c": 20.175}, "sites": [["Y", "2a", 0, 0, 0], ["Y", "4i", 0, 0, 0.1994], ["Y", "4i", 0, 0, 0.3928], ["P", "4j", 0.5, 0, 0.0989], ["P", "4j", 0.5, 0, 0.2991], ["Se", "2d", 0.5, 0, 0.5]], "relaxed_in": "r²SCAN", "starting_structure": "a calculated one from the Alexandria database"}, "values": {"mean_charges_e": {"Y": 1.84, "P": -1.93, "Se": -1.47}, "mean_basin_volumes_Å3": {"Y": 15.2, "P": 31.0, "Se": 31.1}}, "ground_state": {"method": "r²SCAN", "program": "our DFT code", "energy_above_hull_meV_per_atom": 4, "magnetic_order": "none"}, "run_times": {"this_property": ["Our DFT code, r²SCAN single point with Bader charges (10 atoms, 392 k-points): 26 s on 4 vCPUs (AMD EPYC)."]}}